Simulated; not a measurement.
{"formula": "AgMnAs2O7", "space_group": "C2", "property": "a calculation that gave no result", "of": {"calculation": "a switching path"}, "method": {"name": "a switching path, for the crystal as relaxed in r²SCAN+U (U = 1.7 eV on Mn)", "program": "The DFT code for the ground state"}, "notes": ["The remaining notes are on the crystal's structure and ground state.", "In our tests on oxides, the gap in r²SCAN with a U missed measured ones by 0.5 eV on average, and was about as often too wide as too narrow.", "r²SCAN+U can choose the wrong magnetic order, or give one to a crystal that really has none."], "caution": "The crystal's structure or ground state is in some doubt; see the notes after the results.", "structure": {"cell": {"a": 6.847, "b": 8.619, "c": 4.747, "beta": 98.81}, "sites": [["Ag", "2a", 0, 0, 0], ["Mn", "2a", 0, 0.3879, 0], ["As", "4c", 0.2195, 0.7268, 0.4156], ["O", "2b", 0, 0.8094, 0.5], ["O", "4c", 0.1262, 0.2165, 0.2759], ["O", "4c", 0.1741, 0.5605, 0.2444], ["O", "4c", 0.2203, 0.3755, 0.7938]], "relaxed_in": "r²SCAN+U (U = 1.7 eV on Mn)", "starting_structure": "a calculated one from the Open Quantum Materials Database"}, "ground_state": {"method": "r²SCAN+U", "program": "dft", "energy_above_hull_meV_per_atom": 24, "magnetic_order": "antiferromagnetic", "kind_of_order_is_decided_in_this_method": false}, "notes_on_the_results": {"notes": ["The polarisation would be the change from a reference, a non-polar structure halfway to the reversed crystal, and each one that DFT was given couldn't be relaxed, or changed too far as it relaxed.", "The remaining notes are on the crystal's structure and ground state.", "The magnetic order is undecided, since the lowest states are too close to rank with confidence.", "The gap depends on the order: in r²SCAN+U and on the same k-points, another state, with a net moment of 4.0 μB per formula unit, has a gap that is 0.20 eV narrower."]}, "run_times": {"this_calculation": ["r²SCAN+U relaxation, 4 runs (22 atoms, spin-polarised): from 19 s (72 k-points, 3 steps) to 42 s (384 k-points, 2 steps) on 16 vCPUs (AMD EPYC), summing to 2.1 min."]}}